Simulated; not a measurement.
{"formula": "Cs3ZnBr5", "space_group": "I4/mcm", "property": "Bader charges", "method": {"name": "r²SCAN+rVV10, with Bader's analysis of the density", "program": "our DFT code", "known_error": "In our tests on over 100 crystals, our DFT code's and VASP's mean charges of an element differed by 0.01 e in the median, and by about 0.3 e at most, in perchlorates, where our DFT code's match a calculation with all the electrons."}, "notes": ["Sites are numbered by element in the order of the structure's list, and are given only where an element's atoms differ by 0.05 e or more.", "A Bader charge is not an oxidation state: in a salt it's usually smaller, and in an alloy it also counts how the atoms share the space.", "Our own script averages the atoms' charges, and gives any maximum of the density on a bond between two like atoms of a non-metal or metalloid to those atoms.", "The remaining notes are on the crystal's structure and ground state.", "The gap of a halide in r²SCAN+rVV10 is typically 25 to 35% too narrow, by our tests."], "structure": {"cell": {"a": 9.485, "c": 15.068}, "sites": [["Cs", "4a", 0, 0, 0.25], ["Cs", "8h", 0.1578, 0.6578, 0], ["Zn", "4b", 0, 0.5, 0.25], ["Br", "4c", 0, 0, 0], ["Br", "16l", 0.145, 0.645, 0.3435]], "relaxed_in": "r²SCAN+rVV10", "starting_structure": "a calculated one from the Materials Project"}, "values": {"mean_charges_e": {"Cs": 0.85, "Zn": 1.01, "Br": -0.71}, "charges_of_unlike_sites_e": {"Br1": -0.83, "Br2": -0.68}, "mean_basin_volumes_Å3": {"Cs": 38.6, "Zn": 13.5, "Br": 41.9}}, "ground_state": {"method": "r²SCAN+rVV10", "program": "our DFT code", "energy_above_hull_meV_per_atom": 0, "magnetic_order": "none"}, "run_times": {"this_property": ["Our DFT code, r²SCAN+rVV10 single point with Bader charges (18 atoms, 75 k-points): 12 s on 16 vCPUs (AMD EPYC)."]}}